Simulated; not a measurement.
{"formula": "Ba2ZnSi2O7", "space_group": "C2/c", "property": "point defect", "of": {"defect": "Li on Zn's site"}, "method": {"name": "HSE06 supercell at one k-point, with the atoms held where r²SCAN left them after a search in PBEsol, and corrected for its size", "program": "VASP 6.6.1, with our DFT code for the band gap and the permittivities, and pydefect 0.10.1 for the correction", "known_error": "Only two deep acceptors' levels were checked, which were 0.06 and 0.13 eV deeper than measured; it binds localised holes less deeply than our study in r²SCAN, by up to 2 eV in the widest gaps."}, "notes": ["Charges from +1 to −1 were calculated, in a supercell of 72 atoms whose images lie 9.6 Å apart. There, at one mean-value k-point, away from Γ, VASP relaxed nine defect structures with PBEsol, and then, with r²SCAN, the best at each charge that the defect held. A relaxation stops, often at its first step in the second functional, once it is predicted to gain under 4 meV more in the first or 8 meV in the second, and that gain is counted. One that runs out of steps may have up to 50 meV left. The size correction (after Kumagai and Oba) uses a static permittivity of 7.6 to 9.8 by axis.", "Only the nearest neighbours are listed, so longer bonds may be left out.", "The remaining notes are on the crystal's structure and ground state.", "The gap in r²SCAN is typically 20 to 30% too narrow, by our tests."], "caution": "Some of these results are doubtful; see the notes after them.", "values": {"host_band_gap_eV": 5.92, "stable_charges": [0, -1], "further_charges_may_be_stable": true, "transition_levels": [{"charges": "0/-1", "above_valence_band_eV": 0.86, "below_conduction_band_eV": 5.06}]}, "structure": {"cell": {"a": 8.44, "b": 10.74, "c": 8.448, "beta": 111.07}, "sites": [["Ba", "8f", 0.2263, 0.0424, 0.4738], ["Zn", "4e", 0, 0.7416, 0.25], ["Si", "8f", 0.1141, 0.2816, 0.1371], ["O", "4e", 0, 0.3333, 0.25], ["O", "8f", 0.0286, 0.3525, 0.9555], ["O", "8f", 0.1093, 0.1323, 0.1322], ["O", "8f", 0.199, 0.1573, 0.7649]], "relaxed_in": "r²SCAN", "starting_structure": "a measured one from the Crystallography Open Database"}, "ground_state": {"method": "r²SCAN", "program": "our DFT code", "energy_above_hull_meV_per_atom": 0, "magnetic_order": "none"}, "notes_on_the_results": {"notes": ["VASP then ran HSE06 on two of the defect's structures and on the perfect cell, with the atoms held. Those are the states that were stable in r²SCAN or might become so, and the hybrid hasn't tested any other charge. The valence-band top is the perfect cell's highest level, moved by r²SCAN's step from its k-point to the true top, and the gap of 5.9 eV is HSE06's by our DFT code.", "As the Fermi level rises through the gap, the defect's charge goes from 0 to −1. (0/−1) lies 0.86 eV above the valence-band top and 5.06 eV below the conduction-band bottom. No positive state was found to be stable in the gap (but no starting structure put a second hole into the first one's distortion).", "Counting from the valence-band top, the study from r²SCAN's energies, in the same gap, has (0/−1) at 1.53 eV. That study's energy at a charge of 0 isn't plain r²SCAN's, whose self-interaction tends to spread a carrier. The trapped hole's energy is taken from its orbital, as calculated in the same structure without that carrier.", "At a charge of −1, it has 4 O at 1.96 to 2.00 Å, where Zn had 4 O at 1.96 Å. At a charge of 0, with one unpaired electron and 62% of the atoms' spin on one O, it has 4 O at 1.89 to 1.97 Å, where Zn had 4 O at 1.96 Å.", "With self-interaction taken out, the study in r²SCAN traps a hole 1.53 eV from the valence-band top, at a charge of 0. Methods can differ by half an eV or more on such a carrier, even on one structure.", "HSE06 often makes so wide a gap too narrow, by a few tenths of an eV or, in the widest, by over 2 eV, so levels may lie further from one edge or both than is given, and one just inside the true gap may be missed."]}, "run_times": {"this_property": ["Our DFT code, r²SCAN single point (24 atoms, 30 k-points): 13 s on 4 vCPUs (AMD EPYC).", "Our DFT code, HSE06 single point with band energies (24 atoms, 18 k-points, bands at 1 k-point): 77 s on 16 vCPUs (AMD EPYC).", "Our DFT code, r²SCAN single point with band energies (24 atoms, 63 k-points, bands at 4 k-points): 9 s on 16 vCPUs (AMD EPYC).", "Our DFT code, r²SCAN DFPT Γ-point phonons, permittivity and Born charges with their ground state (24 atoms, 30 k-points, further k-points of its own for the field's response): 55 s on 16 vCPUs (Intel Xeon).", "pydefect, finite-size charge corrections, 20 runs: 2 to 4 s each on 4 vCPUs (AMD EPYC), summing to 60 s.", "Its runs, timed or not, include those on the perfect crystal, and the semilocal search for the defect's structures."]}}